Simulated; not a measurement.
{"formula": "Ti2GaN", "space_group": "P6_3/mmc", "property": "the elastic constants, and the bulk, shear and Young's moduli", "method": {"name": "small strains, starting from the crystal as relaxed in BEEF-vdW", "program": "VASP 6.6.1", "run_in": "BEEF-vdW", "as_run": ["VASP strained the relaxed crystal, in BEEF-vdW."], "in_general": "The cell is strained slightly along each independent direction, its atoms are relaxed, and the elastic constants are read from the stresses, in the ground state's own method and magnetic order. The moduli are Hill's means for a dense polycrystal at 0 K. They say how a perfect crystal gives at first, and nothing of when it yields or breaks. Our DFT code, VASP or ABINIT gives the forces and stresses, and our own scripts fit the constants to them. Outside our DFT code they also relax the atoms, and they correct VASP's stress for its cutoff."}, "notes": ["VASP strained the relaxed crystal, in BEEF-vdW."], "values": {"bulk_modulus_in_GPa": 155, "shear_modulus_in_GPa": 109, "Young's_modulus_in_GPa": 265}, "structure": {"cell": {"a": 3.015, "c": 13.362}, "sites": [["Ti", "4f", "1/3", "2/3", 0.5865], ["Ga", "2c", "1/3", "2/3", 0.25], ["N", "2a", 0, 0, 0]], "relaxed_in": "BEEF-vdW", "starting_structure": "a calculated one from the Materials Project"}, "notes_on_the_results": {"notes": ["Elastic constants in GPa (atoms relaxed under strains of about 2%, x along a and y in the plane of a and b): C₁₁ = 295, C₁₂ = 74.5, C₁₃ = 96.0, C₃₃ = 276, C₄₄ = 120.", "A polycrystal, by Hill's mean: bulk modulus 155 GPa, shear modulus 109 GPa, Young's modulus 265 GPa, Poisson's ratio 0.22."]}, "run_times": {"this_calculation": ["The learned potential PET-OMat, finite-difference Hessian to precondition DFT's relaxation, 4 runs (8 atoms): 8 to 12 s each on 4 vCPUs (AMD EPYC), summing to 40 s.", "VASP, BEEF-vdW relaxation in a fixed cell for the elastic constants, 4 runs (8 atoms, 2,420 k-points, 3 steps): 6.1 to 38 min each on 16 vCPUs, summing to 76 min.", "Together these used 20 vCPU-hours."]}}